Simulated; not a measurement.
{"formula": "V4MoSn", "space_group": "Cmmm", "property": "magnetic ground state among collinear orders", "method": {"name": "r²SCAN", "program": "dft", "known_error": "On metals of V to Ni other than oxides and halides in our tests, it told rightly whether a magnet has a net moment or is an antiferromagnet in 82 of 96, made strong magnets' net moments 14% too large on average, and gave moments to 13 of 22 that have no magnetic order. Its competing phases and elements may have used any of our builds. Put on one zero, their energies agreed within 0.13 meV per atom in nine of ten, but about one magnetic run in fifty ended in another state."}, "notes": ["The moments are spins alone, and a site's is that within a sphere whose radius is about 0.4 of its atom's shortest bond.", "A label such as V1 counts that element's sites, in the structure's order.", "The values with spin–orbit coupling rest on a further run, with no atom moved and the spins started along c. All the others leave it out.", "Plain r²SCAN's moments in the antiferromagnetic metals that we tested were about right where the measured ones are large, but 1 to 2 μB too high where those are about 2 μB or less. Plain r²SCAN also gives moments, small or large, to many metals that have no magnetic order."], "caution": "Some of these results are doubtful; see the notes after them.", "values": {"magnetic_order": "antiferromagnetic", "kind_of_order_is_decided_in_this_method": true, "net_moment_μB_per_formula_unit": 0.0, "site_moments_μB": {"V1": [0.79, -0.79], "V2": [0.66, -0.66], "Mo": [0.13, -0.13]}, "with_spin_orbit": {"sizes_of_spin_moments_μB": {"V": {"from": 0.65, "to": 0.82}}}, "without_it_on_the_same_k_points": {"sizes_of_spin_moments_μB": {"V": {"from": 0.65, "to": 0.82}}}, "list_of_orders": [{"order": "the ground state's order (spins opposed in half of the V2–V2 pairs at 2.55 Å, half of the V1–V1 pairs at 2.58 Å and none at 4.41 Å)", "energy_meV_per_magnetic_atom": -9.2}, {"order": "spins opposed in all of the V1–V1 pairs at 2.58 Å, all of the Mo–V1 pairs at 2.72 Å and all of the V1–V1 pairs at 4.41 Å (0.9 μB on only half of the V)", "energy_meV_per_magnetic_atom": -6.7}, {"order": "spins opposed in half of the V1–V1 pairs at 2.58 Å and all at 4.41 Å (0.6 μB on only half of the V and no moment on Mo)", "energy_meV_per_magnetic_atom": -0.4}, {"order": "parallel spins (0.5 μB on V)", "energy_meV_per_magnetic_atom": 0}]}, "structure": {"cell": {"a": 4.363, "b": 9.298, "c": 4.416}, "sites": [["V", "4i", 0, 0.3253, 0], ["V", "4j", 0, 0.1793, 0.5], ["Mo", "2a", 0, 0, 0], ["Sn", "2c", 0.5, 0, 0.5]], "relaxed_in": "r²SCAN", "starting_structure": "a calculated one from the Alexandria database"}, "ground_state": {"method": "r²SCAN", "program": "dft", "energy_above_hull_meV_per_atom": 94}, "notes_on_the_results": {"notes": ["By their coarse meshes of k-points, the list's energies can be several meV off.", "Spins are opposed in half of the V2–V2 pairs at 2.55 Å and in half of the V1–V1 pairs at 2.59 Å.", "This is the lowest state found from 31 collinear starts. The list's distances and energies, per V, are from rougher runs with fewer k-points, on the structure relaxed from parallel spins. With the two compared states relaxed and with the full k-points, this state lies 10.5 meV per V below parallel spins. The list leaves out further states, from +0.1 up."]}}